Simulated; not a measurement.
{"formula": "PbS", "space_group": "Fm-3m", "property": "Bader charges", "method": {"name": "r²SCAN+rVV10, with Bader's analysis of the density", "program": "our DFT code", "known_error": "In our tests on over 100 crystals, our DFT code's and VASP's mean charges of an element differed by 0.01 e in the median, and by about 0.3 e at most, in perchlorates, where our DFT code's match a calculation with all the electrons."}, "notes": ["A Bader charge is not an oxidation state: in a salt it's usually smaller, and in an alloy it also counts how the atoms share the space.", "Our own script averages the atoms' charges, and gives any maximum of the density on a bond between two like atoms of a non-metal or metalloid to those atoms.", "The values leave out spin–orbit coupling.", "The remaining notes are on the crystal's structure and ground state.", "The ground state's two gaps alone don't show whether spin–orbit coupling has inverted the bands.", "Without spin–orbit coupling, the gap in r²SCAN+rVV10 of a compound of Pb, Bi or Po can be far wider than the real one, as it is in PbTe and Bi₂Te₃.", "With spin–orbit coupling a gap in r²SCAN+rVV10 is usually too narrow, unless the bands are inverted, so it needn't be nearer the real one than the gap without."], "values": {"mean_charges_e": {"Pb": 1.05, "S": -1.05}, "mean_basin_volumes_Å3": {"Pb": 24.4, "S": 28.1}}, "structure": {"cell": {"a": 5.941}, "sites": [["Pb", "4a", 0, 0, 0], ["S", "4b", 0.5, 0.5, 0.5]], "relaxed_in": "r²SCAN+rVV10", "starting_structure": "a calculated one from the Materials Project"}, "ground_state": {"method": "r²SCAN+rVV10", "program": "our DFT code", "energy_above_hull_meV_per_atom": 0, "magnetic_order": "none"}, "notes_on_the_results": {"notes": ["The remaining notes are on the crystal's structure and ground state.", "The crystal's relaxation began in space group Pnma with 8 atoms in the primitive cell, and ended within 0.03 Å of the higher symmetry of space group Fm-3m."]}, "run_times": {"this_property": ["Our DFT code, r²SCAN+rVV10 single point with Bader charges (2 atoms, 9×9×9 k-mesh): 3 s on 4 vCPUs (AMD EPYC)."]}}